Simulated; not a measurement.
{"formula": "Rb2OsF8", "space_group": "Imm2", "property": "electric field gradients and quadrupole couplings", "method": {"name": "r²SCAN", "program": "dft", "known_error": "These runs use's own PAW data, which differ from the ground state's."}, "notes": ["The gradients are for atoms at rest. Vzz is the tensor's principal value of largest size. A coupling is the size of eQVzz/h, for the isotope's tabulated quadrupole moment Q (Stone, IAEA, INDC(NDS)-0833, 2021). A site's number counts its element's sites in the structure's order.", "Spin–orbit coupling is left out, which can move the gradients at and beside Os. In our tests it moved some heavy elements' by next to nothing, and Bi's in Bi₂Se₃ by over half.", "We haven't compared a gradient at Os with measurement, so the known error doesn't cover it.", "The remaining notes are on the crystal's structure and ground state.", "The gap of a halide in r²SCAN is typically 25 to 35% too narrow, by our tests.", "With spin–orbit coupling a gap in r²SCAN is usually too narrow, so it needn't be nearer the real one than the gap without."], "structure": {"cell": {"a": 6.006, "b": 11.999, "c": 5.142}, "sites": [["Rb", "4d", 0, 0.3247, 0], ["Os", "2a", 0, 0, 0.1041], ["F", "4c", 0.2727, 0, 0.2979], ["F", "4d", 0, 0.1372, 0.3111], ["F", "8e", 0.1942, 0.0988, 0.9093]], "relaxed_in": "r²SCAN", "starting_structure": "a guess, made by putting other elements into another crystal's structure, and relaxing or resizing it with learned potentials"}, "values": {"sites": {"Rb": {"Vzz_1e21_V_per_m2": -6.38, "asymmetry": 0.55, "isotope": "87Rb", "quadrupole_coupling_size_MHz": 20.6, "highest_NQR_line_MHz": 10.8}, "Os": {"Vzz_1e21_V_per_m2": -73.7, "asymmetry": 0.02, "Vzz_axis": "along c", "isotope": "189Os", "quadrupole_coupling_size_MHz": 1533, "highest_NQR_line_MHz": 766}, "F1": {"Vzz_1e21_V_per_m2": 22.3, "asymmetry": 0.14}, "F2": {"Vzz_1e21_V_per_m2": 21.7, "asymmetry": 0.11}, "F3": {"Vzz_1e21_V_per_m2": 22.2, "asymmetry": 0.11}}}, "ground_state": {"method": "r²SCAN", "program": "dft", "energy_above_hull_meV_per_atom": 2, "magnetic_order": "none"}, "notes_on_the_results": {"notes": ["By Löwdin's projections in the DFT code, Os's d orbitals hold 5.22 electrons, and dxy + dx²−y² − (dxz + dyz)/2 − dz² is −1.05, with z along the axis of Vzz. These counts move charge from anions to cations, so they compare only between sites with like neighbours, and to about 0.03 electron. A positive imbalance makes Vzz more positive, but uneven p orbitals, which aren't counted, often outweigh it."]}, "run_times": {"this_property": ["r²SCAN single point with electric field gradients (11 atoms, 240 k-points): 20 s on 4 vCPUs (Intel Xeon).", "r²SCAN single point (11 atoms, 240 k-points): 32 s on 4 vCPUs (Intel Xeon).", "Together these used 3.5 vCPU-minutes."]}}